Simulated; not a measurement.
{"formula": "GdPd2Si2", "space_group": "I4/mmm", "property": "plasma frequency and Fermi velocity", "method": {"name": "r²SCAN", "program": "The DFT code and BoltzTraP2 26.3.1", "known_error": "In our tests on 28 metals, its plasma frequencies missed the measured ones by 13% in the median and were mostly too high, most of all in the magnets Fe and FeSn, at 1.7 and 2.6 times the measured."}, "notes": ["BoltzTraP2 interpolated the bands from 7448 irreducible k-points. The sums over the Fermi surface are at 300 K, without spin–orbit coupling, averaged over magnetic domains. The plasma frequency is Drude's, unscreened. All electrons are taken to have one mean free path λ, which isn't calculated. Correlations that make electrons heavier are left out.", "These are the figures of the magnetic order that is given, and can change much with that order.", "The remaining notes are on the crystal's structure and ground state.", "r²SCAN can choose the wrong magnetic order in a metal."], "caution": "The crystal's structure or ground state is in some doubt; see the notes after the results.", "values": {"plasma_frequency_eV": 4.96, "rms_fermi_velocity_1e5_m_per_s": 6.19, "resistivity_times_mean_free_path_1e-16_ohm_m2": 12.9, "lowest_plasma_frequency_eV": 4.26, "highest_plasma_frequency_eV": 6.11, "resistivity_times_mean_free_path_along_best_axis_1e-16_ohm_m2": 8.91, "resistivity_times_mean_free_path_along_worst_axis_1e-16_ohm_m2": 16.6}, "structure": {"cell": {"a": 4.16, "c": 9.922}, "sites": [["Gd", "2a", 0, 0, 0], ["Pd", "4d", 0, 0.5, 0.25], ["Si", "4e", 0, 0, 0.3822]], "relaxed_in": "r²SCAN", "starting_structure": "a calculated one from the Materials Project"}, "ground_state": {"method": "r²SCAN", "program": "dft", "energy_above_hull_meV_per_atom": 0, "magnetic_order": "antiferromagnetic"}, "notes_on_the_results": {"notes": ["The plasma frequency is 4.26 eV in the ab plane and 6.11 along c, with a root mean square of 4.96. On their own k-mesh, these sums have 0.42 states per eV and atom at the Fermi level.", "The resistivity times λ is 16.6 × 10⁻¹⁶ Ω m² in the ab plane and 8.91 along c, with a harmonic mean of 12.9.", "The remaining notes are on the crystal's structure and ground state.", "Learned potentials relaxed some other structures of this formula and put them higher, and DFT didn't calculate them, so one may still be lower."]}, "run_times": {"this_property": ["r²SCAN single point with band energies, 27 runs (10 atoms, 576 k-points, spin-polarised): from 22 s (bands at 134 k-points) to 47 s (bands at 536 k-points) on 16 vCPUs (AMD EPYC), summing to 16 min.", "BoltzTraP2, band interpolation and Boltzmann transport, 4 runs (10 atoms): from 7 s (12 bands, 134 irreducible k-points) to 42 s (14 bands, 2,678 irreducible k-points) on 4 vCPUs (AMD EPYC), summing to 74 s.", "BoltzTraP2, band interpolation and Boltzmann transport (10 atoms, 14 bands, 7,448 irreducible k-points): 3.3 min on 32 vCPUs (AMD EPYC).", "Together these used 6.1 vCPU-hours."]}}